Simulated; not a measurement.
{"material": "amorphous SiO₂/largely crystalline HfO₂ with an oxide layer of Ag", "family": "dipole layers between amorphous silica and largely crystalline hafnia", "design": {"dopant": "Ag", "codopant": null, "share": 50}, "added_cations_1e14_per_cm2": {"Ag": 7.26}, "method": "Learned potentials made this structure. NEP89 quenched the two films, and PET-MAD relaxed them, and then, with every mass set to 25 u, melted the middle of the stack at 5000 K, held it at 3200 K for 4.5 ps, cooled it to 1400 K in 9 ps and then to 100 K, and relaxed it. r²SCAN at 500 eV (PAW, Γ point, dipole correction) then relaxed it for up to 12 steps, towards 0.12 eV/Å. Atoms tagged 0 stayed where the potentials put them, and those tagged 2 moved as one body. The undoped stacks' and crystalline oxides' values were calculated beforehand in the DFT code, with the same PAW files. A threshold shift is the vacuum step of a blank, which is the same stack with a layer of HfO₂, less this stack's.", "check_against_measurements": "This method missed its check: for six elements, differences between mean shifts were 0.32 V off, where 0.25 was allowed and predicting no change gives 0.44. That supports a large change's direction, and not its size. The other quantities are unchecked. No measured shift was compared for Ag.", "limits": "There is no silicon channel, gate metal or fixed charge, and the layer was put at the interface by hand. The potentials have no explicit long-range electrostatics. PET-MAD's energies favour large dipoles more than r²SCAN's do, so it probably exaggerates differences between layers. The slab's free faces can set its gap. The melt's height is fixed by an assumed volume for each oxide, which the added thickness mostly repeats.", "note": "This is one small glass. Its step scatters from glass to glass by 0.6 to 1.2 V, depending on the layer, so only the mean of many is a prediction. A state's shares are as the DFT code divides it among the atoms, and another division would give other shares.", "zero_of_the_shifts": "The blank only adds HfO₂ to HfO₂, which should shift nothing, yet its vacuum step lies 0.26 ± 0.05 V from that of the stack with no layer, for an unknown cause. So the zero of these shifts is unsure by about that much, and those from the blank were mostly more negative than the measured ones.", "threshold_shift_of_all_cells_V": {"mean": -0.943, "standard_error": 0.082, "cells": 121, "mean_from_the_stack_with_no_layer": -0.669}, "r2SCAN": {"vacuum_step_hafnia_less_silica_eV": -0.368, "slab_gap_eV": 1.61, "highest_filled_state_shares": {"O": 0.4, "Si": 0.0, "Hf": 0.02, "Ag": 0.57}, "lowest_empty_state_shares": {"O": 0.33, "Si": 0.02, "Hf": 0.01, "Ag": 0.64}, "threshold_shift_V": -1.312, "largest_force_left_eV_per_angstrom": 0.075, "dopants": {"Ag": {"effective_coordination_number": 2.23, "oxygen_bond_angstrom": 2.167, "share_of_its_oxygens_on_Si": 0.55, "share_of_its_oxygens_on_Hf": 0.64}}, "Si_O_Si_bridges": 44, "oxygens_on_one_Si": 8, "O_O_bonds": 0}, "structure_from_the_learned_potentials": {"cell_angstrom": [10.5, 10.5, 29.0], "elements": "O O Si O O Si O Si Si O O O Si O O O O O O O O O O Si O O O O O Si Si O Si Si O O O O Si O O O O Si Si O Si Si Si O O Si Si O Si O O O Si O O O Si O Si O O Si O O O Si O O Hf O O O Hf O Hf O O O O O O Hf O O Hf O O O O O Hf O Hf O Hf O Hf O Hf Hf O Hf Hf Hf O Hf O O Hf O O Hf O Hf O Hf O O O O O O O O Hf Hf O Hf O O O O Hf O Hf O O O Ag O O Ag Ag Ag O Ag Ag O Ag Ag", "tags": "101110010000011110111100011001100101111000100010100000101101001000011010121221211211122112111121122211222212222121212122112212211112111222211212111111111111", "positions_angstrom": [[6.846, 7.317, 11.572], [4.267, 9.809, 9.002], [1.034, 1.129, 11.538], [9.598, 4.366, 13.622], [10.1, 0.551, 11.037], [1.011, 0.326, 6.955], [6.202, 9.382, 7.082], [8.736, 0.382, 11.922], [4.406, 6.244, 7.424], [1.91, 1.123, 5.853], [3.037, 5.492, 7.814], [6.726, 3.792, 5.394], [10.164, 8.204, 6.842], [1.284, 6.63, 9.932], [9.086, 0.238, 13.482], [1.573, 0.157, 12.719], [0.849, 5.052, 11.843], [7.624, 4.59, 7.812], [2.525, 9.1, 10.794], [7.734, 1.687, 11.708], [0.662, 2.564, 12.205], [2.192, 1.073, 10.365], [8.337, 10.475, 8.072], [10.288, 6.881, 9.384], [7.386, 8.302, 9.121], [1.808, 4.043, 9.544], [8.027, 9.553, 11.354], [5.408, 3.419, 7.676], [9.9, 5.67, 8.378], [2.55, 9.365, 12.434], [9.184, 9.894, 14.898], [10.489, 1.35, 7.66], [3.357, 1.663, 6.38], [1.86, 5.287, 10.603], [8.288, 2.269, 6.74], [0.103, 9.058, 14.97], [3.345, 5.4, 11.178], [0.306, 6.492, 14.677], [7.888, 8.097, 10.647], [9.252, 4.658, 5.89], [2.946, 2.609, 7.661], [0.332, 9.541, 6.229], [4.007, 9.777, 12.964], [2.288, 4.052, 7.99], [7.985, 3.82, 6.422], [8.599, 2.178, 9.376], [7.94, 2.895, 10.626], [4.647, 9.438, 7.461], [2.736, 10.195, 9.581], [0.233, 6.815, 6.207], [1.908, 10.267, 8.179], [6.268, 4.406, 8.665], [8.918, 1.454, 7.979], [4.84, 5.424, 6.058], [9.696, 5.338, 14.929], [10.433, 8.205, 8.456], [1.9, 8.09, 13.24], [6.61, 3.751, 10.126], [7.622, 9.087, 7.736], [9.257, 7.208, 10.58], [4.16, 0.255, 6.608], [5.475, 5.844, 8.632], [10.277, 3.936, 12.235], [4.175, 7.852, 7.214], [10.364, 5.351, 6.846], [8.543, 8.26, 6.683], [1.026, 4.237, 6.988], [1.19, 7.867, 14.747], [7.903, 8.879, 14.864], [4.233, 2.712, 5.464], [9.015, 3.939, 11.213], [5.255, 3.833, 6.079], [7.968, 8.477, 17.581], [6.746, 0.679, 23.546], [6.789, 2.288, 19.396], [6.75, 4.179, 23.556], [1.495, 0.677, 23.546], [9.172, 0.441, 16.129], [2.791, 9.42, 23.177], [10.447, 9.413, 18.14], [9.799, 4.237, 18.086], [9.516, 2.427, 21.786], [8.426, 2.774, 18.376], [0.403, 2.431, 17.84], [5.813, 6.593, 17.6], [9.188, 7.679, 23.598], [6.794, 5.926, 21.594], [7.058, 7.45, 16.151], [5.243, 7.859, 15.454], [6.791, 9.429, 21.588], [6.668, 6.065, 19.4], [0.33, 0.747, 19.854], [3.158, 6.93, 18.667], [5.581, 7.689, 20.011], [6.796, 2.436, 21.592], [8.159, 7.695, 19.94], [1.843, 5.791, 19.517], [1.543, 5.923, 21.594], [2.793, 2.423, 23.18], [6.747, 7.68, 23.547], [6.82, 9.254, 19.382], [5.676, 1.961, 17.836], [8.043, 9.426, 23.172], [4.263, 9.422, 21.786], [0.129, 0.677, 22.072], [8.044, 2.425, 23.176], [5.389, 9.392, 17.854], [8.044, 5.926, 23.179], [2.792, 5.921, 23.181], [0.128, 7.676, 22.073], [3.936, 7.673, 23.604], [4.2, 0.57, 18.381], [3.941, 4.171, 23.606], [8.009, 0.421, 19.21], [5.377, 7.673, 22.076], [0.596, 7.726, 19.987], [4.266, 5.924, 21.793], [9.574, 0.849, 18.033], [1.495, 7.673, 23.549], [0.132, 4.176, 22.076], [2.856, 4.128, 19.471], [1.521, 9.592, 19.466], [9.188, 0.674, 23.597], [9.515, 9.427, 21.781], [2.94, 1.949, 17.721], [3.936, 0.668, 23.599], [1.546, 2.433, 21.593], [2.85, 9.516, 17.923], [0.283, 4.137, 19.903], [2.878, 0.668, 19.916], [3.988, 7.928, 17.207], [5.382, 4.176, 22.08], [0.422, 6.039, 18.061], [1.84, 2.43, 19.383], [6.045, 4.185, 19.83], [4.268, 2.426, 21.793], [1.542, 9.424, 21.59], [9.191, 4.174, 23.6], [5.377, 0.674, 22.074], [8.365, 5.717, 18.29], [9.574, 7.556, 18.558], [1.499, 4.176, 23.554], [5.589, 0.577, 19.97], [9.516, 5.926, 21.79], [6.078, 9.103, 13.373], [8.193, 5.986, 15.2], [2.421, 7.736, 15.786], [3.597, 4.315, 12.941], [4.102, 6.849, 13.881], [4.864, 2.854, 16.148], [10.102, 4.337, 16.104], [6.949, 5.953, 13.315], [1.734, 2.966, 15.896], [3.55, 3.188, 14.596], [3.865, 1.255, 13.826], [5.017, 6.53, 11.2]]}, "structure_after_r2SCAN": {"cell_angstrom": [10.5, 10.5, 29.0], "elements": "O O Si O O Si O Si Si O O O Si O O O O O O O O O O Si O O O O O Si Si O Si Si O O O O Si O O O O Si Si O Si Si Si O O Si Si O Si O O O Si O O O Si O Si O O Si O O O Si O O Hf O O O Hf O Hf O O O O O O Hf O O Hf O O O O O Hf O Hf O Hf O Hf O Hf Hf O Hf Hf Hf O Hf O O Hf O O Hf O Hf O Hf O O O O O O O O Hf Hf O Hf O O O O Hf O Hf O O O Ag O O Ag Ag Ag O Ag Ag O Ag Ag", "tags": "101110010000011110111100011001100101111000100010100000101101001000011010121221211211122112111121122211222212222121212122112212211112111222211212111111111111", "positions_angstrom": [[6.852, 7.323, 11.558], [4.267, 9.809, 9.002], [1.108, 1.086, 11.55], [9.682, 4.288, 13.621], [10.175, 0.52, 11.029], [1.011, 0.326, 6.955], [6.202, 9.382, 7.082], [8.814, 0.36, 11.923], [4.406, 6.244, 7.424], [1.91, 1.123, 5.853], [3.037, 5.492, 7.814], [6.726, 3.792, 5.394], [10.164, 8.204, 6.842], [1.284, 6.611, 9.924], [9.216, 0.17, 13.468], [1.68, 0.112, 12.713], [0.894, 5.03, 11.841], [7.624, 4.59, 7.812], [2.516, 9.065, 10.752], [7.822, 1.678, 11.732], [0.735, 2.527, 12.197], [2.257, 1.062, 10.365], [8.337, 10.475, 8.072], [10.288, 6.881, 9.384], [7.386, 8.302, 9.121], [1.787, 4.026, 9.53], [8.07, 9.563, 11.332], [5.408, 3.419, 7.676], [9.9, 5.67, 8.378], [2.645, 9.312, 12.39], [9.344, 9.793, 14.867], [10.489, 1.35, 7.66], [3.357, 1.663, 6.38], [1.878, 5.269, 10.589], [8.288, 2.269, 6.74], [0.228, 8.901, 14.894], [3.386, 5.323, 11.095], [0.547, 6.337, 14.63], [7.892, 8.113, 10.645], [9.252, 4.658, 5.89], [2.946, 2.609, 7.661], [0.332, 9.541, 6.229], [4.142, 9.712, 12.8], [2.288, 4.052, 7.99], [7.985, 3.82, 6.422], [8.599, 2.178, 9.376], [7.974, 2.893, 10.642], [4.647, 9.438, 7.461], [2.744, 10.18, 9.577], [0.233, 6.815, 6.207], [1.908, 10.267, 8.179], [6.268, 4.406, 8.665], [8.918, 1.454, 7.979], [4.84, 5.424, 6.058], [9.915, 5.222, 14.933], [10.433, 8.205, 8.456], [2.051, 8.024, 13.195], [6.64, 3.749, 10.126], [7.622, 9.087, 7.736], [9.258, 7.213, 10.578], [4.16, 0.255, 6.608], [5.475, 5.844, 8.632], [10.344, 3.892, 12.222], [4.175, 7.852, 7.214], [10.364, 5.351, 6.846], [8.543, 8.26, 6.683], [1.026, 4.237, 6.988], [1.369, 7.749, 14.692], [8.018, 8.831, 14.841], [4.233, 2.712, 5.464], [9.079, 3.92, 11.199], [5.255, 3.833, 6.079], [8.245, 8.312, 17.563], [7.056, 0.472, 23.497], [7.065, 2.079, 19.341], [7.059, 3.971, 23.507], [1.804, 0.469, 23.498], [9.39, 0.309, 16.114], [3.1, 9.212, 23.128], [10.727, 9.217, 18.1], [10.076, 4.035, 18.046], [9.826, 2.219, 21.738], [8.712, 2.572, 18.354], [0.688, 2.236, 17.789], [6.074, 6.398, 17.552], [9.497, 7.471, 23.55], [7.104, 5.718, 21.545], [7.243, 7.348, 16.174], [5.424, 7.718, 15.413], [7.1, 9.221, 21.54], [6.941, 5.853, 19.359], [0.626, 0.546, 19.806], [3.389, 6.794, 18.634], [5.868, 7.49, 19.955], [7.105, 2.228, 21.543], [8.445, 7.504, 19.906], [2.115, 5.596, 19.474], [1.852, 5.715, 21.545], [3.102, 2.215, 23.131], [7.056, 7.472, 23.499], [7.105, 9.056, 19.343], [5.976, 1.747, 17.752], [8.352, 9.218, 23.124], [4.572, 9.214, 21.738], [0.438, 0.469, 22.024], [8.353, 2.217, 23.128], [5.666, 9.178, 17.777], [8.353, 5.718, 23.13], [3.101, 5.713, 23.133], [0.438, 7.468, 22.024], [4.246, 7.465, 23.555], [4.488, 0.38, 18.318], [4.25, 3.964, 23.557], [8.292, 0.228, 19.191], [5.686, 7.466, 22.028], [0.87, 7.524, 19.936], [4.575, 5.716, 21.745], [9.85, 0.662, 18.021], [1.804, 7.465, 23.5], [0.441, 3.969, 22.028], [3.141, 3.946, 19.402], [1.806, 9.39, 19.412], [9.497, 0.466, 23.549], [9.824, 9.219, 21.732], [3.238, 1.772, 17.673], [4.245, 0.46, 23.551], [1.855, 2.225, 21.544], [3.108, 9.364, 17.839], [0.582, 3.933, 19.853], [3.168, 0.466, 19.855], [4.186, 7.778, 17.15], [5.692, 3.968, 22.032], [0.697, 5.835, 18.017], [2.134, 2.242, 19.339], [6.329, 3.974, 19.785], [4.577, 2.218, 21.744], [1.851, 9.216, 21.541], [9.5, 3.966, 23.551], [5.686, 0.466, 22.025], [8.644, 5.504, 18.286], [9.849, 7.354, 18.527], [1.808, 3.968, 23.506], [5.871, 0.372, 19.906], [9.825, 5.718, 21.741], [6.119, 9.335, 13.663], [8.463, 5.961, 15.23], [2.6, 7.622, 15.73], [3.731, 4.184, 12.818], [4.339, 6.556, 13.948], [5.176, 2.638, 16.039], [10.326, 4.182, 16.063], [7.521, 6.342, 13.298], [2.067, 2.794, 15.88], [3.834, 3.082, 14.485], [4.128, 1.171, 13.684], [5.008, 6.522, 11.257]]}, "run_times": ["melt and quench of 2 cells with the learned potential PET-MAD, 64 runs (156 atoms): 2,082 to 5,046 s each on 4 vCPUs (AMD EPYC, Intel Xeon).", "r²SCAN relaxation, 124 runs (156 atoms): 103 to 966 s each on 16 vCPUs (AMD EPYC, Intel Xeon).", "HSE06 single point, 4 runs (156 atoms): 426 to 676 s each on 16 vCPUs (AMD EPYC, Intel Xeon)."]}